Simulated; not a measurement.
{"formula": "SrCa2Y", "space_group": "P4/mmm", "property": "magnetic moments under pressure", "method": {"name": "r²SCAN, from cells of slightly less and more volume with the shape and atoms relaxed, at 0 K", "program": "dft", "known_error": "In our tests of r²SCAN on three strongly magnetic metals, the net moment's fall with pressure was within 12% of the measured one in two of them, but three times too small in YFe₂, and in 29 crystals whose d ln m/d ln V was 1 or more, another meta-GGA found no magnetic order in half, and typically differed by a factor of two in the rest."}, "notes": ["The remaining notes are on the crystal's structure and ground state.", "r²SCAN can give a metal moments that are too large, or that the real one lacks, and can choose the wrong order."], "caution": "The crystal's structure or ground state is in some doubt; see the notes after the results.", "values": {"log_moment_slope_with_log_volume": 0.56, "hydrostatic_bulk_modulus_GPa": 18.5}, "structure": {"cell": {"a": 3.97, "c": 10.935}, "sites": [["Sr", "1a", 0, 0, 0], ["Ca", "2h", 0.5, 0.5, 0.2772], ["Y", "1b", 0, 0, 0.5]], "relaxed_in": "r²SCAN", "starting_structure": "a calculated one from the Alexandria database"}, "ground_state": {"method": "r²SCAN", "program": "dft", "energy_above_hull_meV_per_atom": 100, "magnetic_order": "ferromagnetic", "kind_of_order_is_decided_in_this_method": false}, "notes_on_the_results": {"notes": ["With 2% less and more volume (steps of 0.02 in ln V), and the shape and atoms relaxed, in the same magnetic order, the pressure changes by +0.38 and −0.36 GPa, which is a bulk modulus of 18.5 GPa. Each 1% of volume changes a by 0.32% and c by 0.36%.", "The integral of the spin density's size, which is 0.47 μB per atom, changes by −0.97% when squeezed and by +1.27% when stretched, so d ln m/d ln V is 0.56. The net moment changes by +0.013 and −0.016 μB per formula unit.", "The remaining notes are on the crystal's structure and ground state.", "The magnetic order is undecided, since the lowest states are too close to rank with confidence.", "A distortion to a lower symmetry shifts atoms by up to 0.08 Å, which is averaged out in the structure that is given."]}, "run_times": {"this_property": ["r²SCAN relaxation in a fixed cell, 8 runs (16 atoms, 162 k-points, spin-polarised): from 3.0 min (2 steps) to 5.5 min (3 steps) on 16 vCPUs (Intel Xeon), summing to 33 min."]}}